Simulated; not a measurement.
{"formula": "MoRuP", "space_group": "Pnma", "property": "magnetic moments under pressure", "method": {"name": "r²SCAN, from cells of slightly less and more volume with the shape and atoms relaxed, at 0 K", "program": "dft", "known_error": "In our tests of r²SCAN on three strongly magnetic metals, the net moment's fall with pressure was within 12% of the measured one in two of them, but three times too small in YFe₂, and in 29 crystals whose d ln m/d ln V was 1 or more, another meta-GGA found no magnetic order in half, and typically differed by a factor of two in the rest."}, "notes": ["The remaining notes are on the crystal's structure and ground state.", "The measured crystal that matches it was made under high pressure, and may be only metastable at normal pressure.", "r²SCAN can give a metal moments that are too large, or that the real one lacks, and can choose the wrong order."], "caution": "The crystal's structure or ground state is in some doubt; see the notes after the results.", "values": {"log_moment_slope_with_log_volume": 2.61, "hydrostatic_bulk_modulus_GPa": 276}, "structure": {"cell": {"a": 6.105, "b": 3.818, "c": 6.945}, "sites": [["Mo", "4c", 0.0264, 0.25, 0.1676], ["Ru", "4c", 0.1419, 0.25, 0.5673], ["P", "4c", 0.2605, 0.25, 0.8818]], "relaxed_in": "r²SCAN", "starting_structure": "a measured one from the Crystallography Open Database"}, "ground_state": {"method": "r²SCAN", "program": "dft", "energy_above_hull_meV_per_atom": 0, "magnetic_order": "antiferromagnetic"}, "notes_on_the_results": {"notes": ["With 2% less and more volume (steps of 0.02 in ln V), and the shape and atoms relaxed, in the same magnetic order, the pressure changes by +5.78 and −5.26 GPa, which is a bulk modulus of 276 GPa. Each 1% of volume changes a by 0.40%, b by 0.32% and c by 0.28%.", "The integral of the spin density's size, which is 0.26 μB per atom, changes by −5.27% when squeezed and by +5.17% when stretched, so d ln m/d ln V is 2.61.", "The remaining notes are on the crystal's structure and ground state.", "Learned potentials relaxed some other structures of this formula and put them higher, and DFT didn't calculate them, so one may still be lower."]}, "run_times": {"this_property": ["r²SCAN relaxation in a fixed cell, 6 runs (12 atoms, 540 k-points, spin-polarised): from 30 s (2 steps) to 56 s (4 steps) on 16 vCPUs (AMD EPYC), summing to 4.2 min."]}}